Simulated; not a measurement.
{"formula": "NaClO3", "space_group": "P2_13", "property": "the electronic and static permittivities, Born charges and optical vibrations at Γ", "method": {"name": "the dielectric response, starting from the crystal as relaxed in HSEsol", "program": "our DFT code", "run_in": "HSEsol", "as_run": ["Our DFT code calculated the response to a field and the vibrations at Γ by perturbation theory in HSEsol, for the relaxed crystal. The force constants come from a coarser k-mesh than usual, and are corrected by the change that r²SCAN shows between the two."], "by_quantity": ["birefringence: HSEsol, of the electrons alone, at long wavelengths; in size", "refractive index: HSEsol, of the electrons alone, at long wavelengths"], "in_general": "Perturbation theory gives the electronic permittivity and, except in most magnets, the Born charges. Where it can't take the ground state's functional, another stands in. Harmonic vibrations give the ions' part. Against measurements, r²SCAN's electronic permittivity was typically 5% off (HSE06's 2%), at worst 31% high or 66% low, and the top frequency 3%. Across 120 crystals, r²SCAN's static permittivity was typically 4% off below 20, and 21% above. Our DFT code gives the electrons' response and force constants. A repeat uses VASP. Our own scripts take slopes where runs give only forces or Berry phases, impose symmetry and sum rules, find the modes, and apply Gonze and Lee's formulas."}, "notes": ["Our DFT code calculated the response to a field and the vibrations at Γ by perturbation theory in HSEsol, for the relaxed crystal. The force constants come from a coarser k-mesh than usual, and are corrected by the change that r²SCAN shows between the two."], "structure": {"cell": {"a": 6.52}, "sites": [["Na", "4a", 0.0704, 0.0704, 0.0704], ["Cl", "4a", 0.4147, 0.4147, 0.4147], ["O", "12b", -0.0004, 0.1988, 0.4089]], "relaxed_in": "HSEsol", "starting_structure": "a measured one from the Crystallography Open Database"}, "values": {"electronic_permittivity": 2.26, "static_permittivity": 5.2, "refractive_index": 1.504, "birefringence": 0, "lowest_optical_vibration_at_Γ_in_cm⁻¹": 71, "highest_vibration_at_Γ_without_the_longitudinal_shift_in_cm⁻¹": 1058, "highest_vibration_at_Γ_with_the_longitudinal_shift_in_cm⁻¹": 1102}, "notes_on_the_results": {"notes": ["Electronic permittivity ε∞, with the ions held: 2.26. Well below the gap and above the vibrations, the mean gives a refractive index of 1.504.", "Born charges in e, as means over directions: Na +1.16, Cl +2.32 (principal values +1.38, +2.79 and +2.79), O −1.16 (principal values −2.04, −0.76 and −0.67).", "Static permittivity, with the ions free and the cell held: 5.21. Of the 2.95 that the ions add to the mean, 1.03 comes from the vibration at 149 cm⁻¹ (kinetic energy 48% Na and 44% O), 0.46 from that at 182 cm⁻¹ (58% Na, 31% O and 11% Cl) and 0.45 from that at 81 cm⁻¹ (49% O, 28% Na and 23% Cl). The polar vibrations' mean frequency, weighted by what each adds and taken over inverse squares, is 138 cm⁻¹.", "Optical vibrations at Γ, without the longitudinal shift, run from 71 to 1058 cm⁻¹, and number 57. The lowest one's kinetic energy is 51% O, 28% Cl and 21% Na, and the highest one's 63% O and 37% Cl. With the field that a long polar wave brings, the highest frequency in any direction is 1102 cm⁻¹."]}, "run_times": {"this_calculation": ["Our DFT code, HSEsol DFPT Γ-point phonons with their ground state (20 atoms, 3×3×3 k-mesh): 18 min on 32 vCPUs (Intel Xeon).", "Our DFT code, r²SCAN DFPT Γ-point phonons with their ground state, 2 runs (20 atoms): 56 s (3×3×3 k-mesh) and 77 s (32 k-points) on 16 vCPUs.", "Our DFT code, HSEsol single point (20 atoms, 3×3×3 k-mesh): 16 s on 16 vCPUs (AMD EPYC).", "Our DFT code, HSEsol DFPT permittivity and Born charges with their ground state (20 atoms, 3×3×3 k-mesh): 54 s on 32 vCPUs (AMD EPYC).", "Together these used 11 vCPU-hours."]}}